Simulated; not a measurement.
{"series": "Responses to fields and strains: GaN with 8 Sr on cation sites and 8 X on cation sites, in a cell of 48 formula units, stress-free", "what_changes": "the element X", "about": "These values are gathered from the members' own records, and the series may have further members that aren't given here. A pair of members is compared in the methods that have both. The methods disagree on it if two put it in opposite orders, each by more than any stated margin, and it's otherwise too close to tell if one is within that margin. Signs are counted likewise. A percentage is null where the mean size is within the margin. Agreement between methods doesn't show that they're right.", "quantities": [{"quantity": "the wurtzite phase's static permittivity along c", "methods_and_checks": ["DFT, for one domain at 0 K, from structures that the learned potential PET-MAD proposed. Each functional has its own relaxations. Against measurements, the static permittivity of stress-free cells in r²SCAN+rVV10 had errors of +0 to +1% (2 values) in GaN."], "members": [{"member": "Ti", "note": "No value in r²SCAN+rVV10. It had 1 of its 24 columns turn over."}, {"member": "Zr", "note": "No value in r²SCAN+rVV10. It had 1 of its 24 columns turn over."}, {"member": "Hf", "note": "No value in r²SCAN+rVV10. It had 1 of its 24 columns turn over."}, {"member": "Si", "note": "No value in r²SCAN+rVV10. It had 1 of its 24 columns turn over."}, {"member": "Ge", "note": "Its own record lists a doubt. The wurtzite phase's ions don't respond linearly to fields of ±1 MV/cm in r²SCAN+rVV10, so its linear values may hold only for much smaller ones. The wurtzite phase's ions don't respond linearly to strains of ±0.5% in r²SCAN+rVV10, so its linear values may hold only for much smaller ones.", "r²SCAN+rVV10": 16.17, "PBEsol": 15.75, "LDA": 13.83}, {"member": "Sn", "note": "Its own record lists a doubt. In r²SCAN+rVV10 and LDA the wurtzite phase's gap is under 0.6 eV, where a functional's error in the gap can weigh heavily on the responses. The wurtzite phase's ions don't respond linearly to strains of ±0.5% in r²SCAN+rVV10, so its linear values may hold only for much smaller ones.", "r²SCAN+rVV10": 15.11, "LDA": 14.58}], "agreement": {"margin": 0.05, "all methods": {"on_each_member's_sign": {"agree": 2, "disagree": 0}, "on_each_pair's_order": {"agree": 0, "disagree": 1}}, "LDA against r²SCAN+rVV10": {"on_each_member's_sign": {"agree": 2, "disagree": 0}, "on_each_pair's_order": {"agree": 0, "disagree": 1}, "mean_difference": -1.44, "mean_absolute_difference_as_percent_of_the_mean_size": 9.2, "mean_absolute_difference_in_changes_between_members_as_percent_of_their_mean_size": 170.8}}}, {"quantity": "the wurtzite phase's e33, in C/m²", "methods_and_checks": ["DFT, for one domain at 0 K, from structures that the learned potential PET-MAD proposed. Each functional has its own relaxations. This quantity wasn't checked against measurements in GaN."], "members": [{"member": "Ti", "note": "No value in r²SCAN+rVV10. It had 1 of its 24 columns turn over."}, {"member": "Zr", "note": "No value in r²SCAN+rVV10. It had 1 of its 24 columns turn over."}, {"member": "Hf", "note": "No value in r²SCAN+rVV10. It had 1 of its 24 columns turn over."}, {"member": "Si", "note": "No value in r²SCAN+rVV10. It had 1 of its 24 columns turn over."}, {"member": "Ge", "note": "Its own record lists a doubt. The wurtzite phase's ions don't respond linearly to fields of ±1 MV/cm in r²SCAN+rVV10, so its linear values may hold only for much smaller ones. The wurtzite phase's ions don't respond linearly to strains of ±0.5% in r²SCAN+rVV10, so its linear values may hold only for much smaller ones.", "r²SCAN+rVV10": -0.79, "PBEsol": -0.19, "LDA": 0.37}, {"member": "Sn", "note": "Its own record lists a doubt. In r²SCAN+rVV10 and LDA the wurtzite phase's gap is under 0.6 eV, where a functional's error in the gap can weigh heavily on the responses. The wurtzite phase's ions don't respond linearly to strains of ±0.5% in r²SCAN+rVV10, so its linear values may hold only for much smaller ones.", "r²SCAN+rVV10": 0.32, "LDA": 0.67}], "agreement": {"margin": 0.015, "all methods": {"on_each_member's_sign": {"agree": 1, "disagree": 1}, "on_each_pair's_order": {"agree": 1, "disagree": 0}}, "LDA against r²SCAN+rVV10": {"on_each_member's_sign": {"agree": 1, "disagree": 1}, "on_each_pair's_order": {"agree": 1, "disagree": 0}, "mean_difference": 0.755, "mean_absolute_difference_as_percent_of_the_mean_size": 136.0, "mean_absolute_difference_in_changes_between_members_as_percent_of_their_mean_size": 73.0}}}, {"quantity": "the wurtzite phase's d33 with its plane clamped, in pm/V", "methods_and_checks": ["DFT, for one domain at 0 K, from structures that the learned potential PET-MAD proposed. Each functional has its own relaxations. This quantity wasn't checked against measurements in GaN."], "members": [{"member": "Ti", "note": "No value in r²SCAN+rVV10. It had 1 of its 24 columns turn over."}, {"member": "Zr", "note": "No value in r²SCAN+rVV10. It had 1 of its 24 columns turn over."}, {"member": "Hf", "note": "No value in r²SCAN+rVV10. It had 1 of its 24 columns turn over."}, {"member": "Si", "note": "No value in r²SCAN+rVV10. It had 1 of its 24 columns turn over."}, {"member": "Ge", "note": "Its own record lists a doubt. The wurtzite phase's ions don't respond linearly to fields of ±1 MV/cm in r²SCAN+rVV10, so its linear values may hold only for much smaller ones. The wurtzite phase's ions don't respond linearly to strains of ±0.5% in r²SCAN+rVV10, so its linear values may hold only for much smaller ones.", "r²SCAN+rVV10": -3.69, "PBEsol": -0.82, "LDA": 1.39}, {"member": "Sn", "note": "Its own record lists a doubt. In r²SCAN+rVV10 and LDA the wurtzite phase's gap is under 0.6 eV, where a functional's error in the gap can weigh heavily on the responses. The wurtzite phase's ions don't respond linearly to strains of ±0.5% in r²SCAN+rVV10, so its linear values may hold only for much smaller ones.", "r²SCAN+rVV10": 1.35, "LDA": 2.73}], "agreement": {"margin": 0.05, "all methods": {"on_each_member's_sign": {"agree": 1, "disagree": 1}, "on_each_pair's_order": {"agree": 1, "disagree": 0}}, "LDA against r²SCAN+rVV10": {"on_each_member's_sign": {"agree": 1, "disagree": 1}, "on_each_pair's_order": {"agree": 1, "disagree": 0}, "mean_difference": 3.23, "mean_absolute_difference_as_percent_of_the_mean_size": 128.2, "mean_absolute_difference_in_changes_between_members_as_percent_of_their_mean_size": 73.4}}}, {"quantity": "the wurtzite phase's thickness coupling kt², in %", "methods_and_checks": ["DFT, for one domain at 0 K, from structures that the learned potential PET-MAD proposed. Each functional has its own relaxations. This quantity wasn't checked against measurements in GaN."], "members": [{"member": "Ti", "note": "No value in r²SCAN+rVV10. It had 1 of its 24 columns turn over."}, {"member": "Zr", "note": "No value in r²SCAN+rVV10. It had 1 of its 24 columns turn over."}, {"member": "Hf", "note": "No value in r²SCAN+rVV10. It had 1 of its 24 columns turn over."}, {"member": "Si", "note": "No value in r²SCAN+rVV10. It had 1 of its 24 columns turn over."}, {"member": "Ge", "note": "Its own record lists a doubt. The wurtzite phase's ions don't respond linearly to fields of ±1 MV/cm in r²SCAN+rVV10, so its linear values may hold only for much smaller ones. The wurtzite phase's ions don't respond linearly to strains of ±0.5% in r²SCAN+rVV10, so its linear values may hold only for much smaller ones.", "r²SCAN+rVV10": 2.0, "PBEsol": 0.1, "LDA": 0.4}, {"member": "Sn", "note": "Its own record lists a doubt. In r²SCAN+rVV10 and LDA the wurtzite phase's gap is under 0.6 eV, where a functional's error in the gap can weigh heavily on the responses. The wurtzite phase's ions don't respond linearly to strains of ±0.5% in r²SCAN+rVV10, so its linear values may hold only for much smaller ones.", "r²SCAN+rVV10": 0.3, "LDA": 1.4}], "agreement": {"margin": 0.15, "all methods": {"on_each_member's_sign": {"agree": 1, "disagree": 0, "too_close_to_tell": 1}, "on_each_pair's_order": {"agree": 0, "disagree": 1}}, "LDA against r²SCAN+rVV10": {"on_each_member's_sign": {"agree": 2, "disagree": 0}, "on_each_pair's_order": {"agree": 0, "disagree": 1}, "mean_difference": -0.25, "mean_absolute_difference_as_percent_of_the_mean_size": 117.4, "mean_absolute_difference_in_changes_between_members_as_percent_of_their_mean_size": 158.8}}}, {"quantity": "the wurtzite phase's C33, in GPa", "methods_and_checks": ["DFT, for one domain at 0 K, from structures that the learned potential PET-MAD proposed. Each functional has its own relaxations. Against measurements, the stiffness of stress-free cells in r²SCAN+rVV10 had errors of −2 to +5% (5 values) in GaN."], "members": [{"member": "Ti", "note": "No value in r²SCAN+rVV10. It had 1 of its 24 columns turn over."}, {"member": "Zr", "note": "No value in r²SCAN+rVV10. It had 1 of its 24 columns turn over."}, {"member": "Hf", "note": "No value in r²SCAN+rVV10. It had 1 of its 24 columns turn over."}, {"member": "Si", "note": "No value in r²SCAN+rVV10. It had 1 of its 24 columns turn over."}, {"member": "Ge", "note": "Its own record lists a doubt. The wurtzite phase's ions don't respond linearly to fields of ±1 MV/cm in r²SCAN+rVV10, so its linear values may hold only for much smaller ones. The wurtzite phase's ions don't respond linearly to strains of ±0.5% in r²SCAN+rVV10, so its linear values may hold only for much smaller ones.", "r²SCAN+rVV10": 214.0, "PBEsol": 225.0, "LDA": 262.0}, {"member": "Sn", "note": "Its own record lists a doubt. In r²SCAN+rVV10 and LDA the wurtzite phase's gap is under 0.6 eV, where a functional's error in the gap can weigh heavily on the responses. The wurtzite phase's ions don't respond linearly to strains of ±0.5% in r²SCAN+rVV10, so its linear values may hold only for much smaller ones.", "r²SCAN+rVV10": 234.0, "LDA": 245.0}], "agreement": {"margin": 1.5, "all methods": {"on_each_member's_sign": {"agree": 2, "disagree": 0}, "on_each_pair's_order": {"agree": 0, "disagree": 1}}, "LDA against r²SCAN+rVV10": {"on_each_member's_sign": {"agree": 2, "disagree": 0}, "on_each_pair's_order": {"agree": 0, "disagree": 1}, "mean_difference": 29.5, "mean_absolute_difference_as_percent_of_the_mean_size": 13.2, "mean_absolute_difference_in_changes_between_members_as_percent_of_their_mean_size": 185.0}}}]}